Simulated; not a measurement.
{"formula": "YZr3Ir2", "space_group": "Pmc2_1", "property": "surface energy and work function", "of": {"face": "(0 0 1)", "terminations": ["Zr, with Ir at 0.66 Å, Ir at 0.75 Å, Zr at 1.42 Å and Zr at 2.35 Å beneath it as cut", "Y, with Zr at 0.13 Å beneath it as cut"]}, "method": {"name": "r²SCAN on a slab", "program": "dft", "known_error": "In our r²SCAN tests, work functions were 0.2 eV too low on average and up to 0.7 (37 faces of 16 crystals), and five elements' mean surface energies within 21% of measurement; compounds' are untested."}, "notes": ["The surface stress is rough: in our test on one face of a metal, it went from 0.8 to 1.9 N/m with the mesh and the thickness.", "The slab's two sides differ, so its energy and stress are their means, and any pair of numbers is in the order of the terminations.", "The slab is bare and stoichiometric. A learned potential (PET-OMat) chose its cut and starting positions, from which r²SCAN relaxed it, with its middle held. A reconstruction may have been missed, and no other thickness was tried.", "The values leave out spin–orbit coupling."], "structure": {"cell": {"a": 4.561, "b": 8.225, "c": 6.841}, "sites": [["Y", "2a", 0, 0.0722, 0], ["Zr", "2a", 0, 0.3373, 0.363], ["Zr", "2b", 0.5, 0.1741, 0.6559], ["Zr", "2b", 0.5, 0.4238, 0.019], ["Ir", "2a", 0, 0.3421, 0.753], ["Ir", "2b", 0.5, 0.172, 0.2661]], "relaxed_in": "r²SCAN", "starting_structure": "a calculated one from the Alexandria database", "slab": {"atoms": 24, "thickness_A": 13.7, "surface_cell": {"a": 4.56, "b": 8.22, "gamma": 90.0}}}, "values": {"mean_surface_energy_J_per_m2": 1.76, "work_function_eV": [3.35, 2.91], "mean_tensile_surface_stress_averaged_over_directions_N_per_m": 2.7, "outer_atoms_move_out_from_slab_middle_A": [{"Zr": 0.09}, {"Y": -0.03}]}, "ground_state": {"method": "r²SCAN", "program": "dft", "energy_above_hull_meV_per_atom": 19, "magnetic_order": "none"}, "notes_on_the_results": {"notes": ["The cut breaks 16.0 Zr–Zr (3.19 to 3.64 Å), 10.7 Zr–Ir (2.67 to 2.99 Å), 8.0 Y–Ir (2.79 to 3.43 Å), 8.0 Y–Zr (3.38 to 3.50 Å) and 2.7 Y–Y (3.62 Å) bonds per nm², for the two new faces together.", "Another cut of this face gives 1.75 J/m², as the mean of its two sides."]}, "run_times": {"this_property": ["The learned potential PET-OMat, first guess at the structure, which DFT may not use (12 atoms): 8 s on 4 vCPUs (Intel Xeon).", "The learned potential PET-OMat, screening and relaxations of candidate slabs, 3 runs (at most 112 atoms): from 86 s (1 face) to 3.4 min (13 faces) on 16 vCPUs, summing to 6.4 min.", "r²SCAN relaxation in a fixed cell (24 atoms, 48 k-points, cell with vacuum, 6 steps): 1.7 min on 16 vCPUs (Intel Xeon).", "r²SCAN single point, 2 runs: 2.2 min (12 atoms, 768 k-points) and 2.5 min (24 atoms, 96 k-points, cell with vacuum) on 4 vCPUs.", "r²SCAN relaxation in a fixed cell, 4 runs (cell with vacuum): from 1.9 min (48 atoms, 20 k-points, 7 steps) to 5.8 min (48 atoms, 16 k-points, 6 steps) on 16 vCPUs, summing to 12 min.", "r²SCAN single point, 8 runs: from 24 s (12 atoms, 840 k-points) to 1.7 min (48 atoms, 36 k-points, cell with vacuum) on 16 vCPUs, summing to 8.5 min.", "Together these used 8.0 vCPU-hours.", "These runs were for 5 cuts of its faces together."]}}